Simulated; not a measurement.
{"formula": "Mg3Zn3Ga", "space_group": "C2/m", "property": "Bader charges", "method": {"name": "r²SCAN, with Bader's analysis of the density", "program": "our DFT code", "known_error": "In our tests on over 100 crystals, our DFT code's and VASP's mean charges of an element differed by 0.01 e in the median, and by about 0.3 e at most, in perchlorates, where our DFT code's match a calculation with all the electrons."}, "notes": ["Sites are numbered by element in the order of the structure's list, and are given only where an element's atoms differ by 0.05 e or more.", "A Bader charge is not an oxidation state: in a salt it's usually smaller, and in an alloy it also counts how the atoms share the space.", "Our own script averages the atoms' charges, and gives any maximum of the density on a bond between two like atoms of a non-metal or metalloid to those atoms.", "Electrons between the atoms, as in an electride, count as an atom's unless the density has a maximum there."], "values": {"mean_charges_e": {"Mg": 1.51, "Zn": -1.12, "Ga": -1.17}, "charges_of_unlike_sites_e": {"Zn1": -0.4, "Zn2": -1.53, "Zn3": -1.44}, "mean_basin_volumes_Å3": {"Mg": 7.0, "Zn": 25.6, "Ga": 25.8}}, "structure": {"cell": {"a": 10.227, "b": 3.276, "c": 15.296, "beta": 105.43}, "sites": [["Mg", "4i", 0.0175, 0, 0.1366], ["Mg", "4i", 0.1309, 0, 0.4274], ["Mg", "4i", 0.2465, 0, 0.7154], ["Zn", "4i", 0.3646, 0, 0.985], ["Zn", "4i", 0.4036, 0, 0.4276], ["Zn", "4i", 0.4818, 0, 0.2816], ["Ga", "4i", 0.2876, 0, 0.1352]], "relaxed_in": "r²SCAN", "starting_structure": "a calculated one from the Alexandria database"}, "ground_state": {"method": "r²SCAN", "program": "our DFT code", "energy_above_hull_meV_per_atom": 73, "magnetic_order": "none"}, "run_times": {"this_property": ["Our DFT code, r²SCAN single point with Bader charges (14 atoms, 405 k-points): 30 s on 16 vCPUs (Intel Xeon)."]}}